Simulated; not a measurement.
{"formula": "V3O2F6", "space_group": "P-1", "property": "band gap and magnetic moments under pressure", "method": {"name": "r²SCAN+U (U = 1 eV on V), from cells of slightly less and more volume with the shape and atoms relaxed, at 0 K", "program": "dft", "known_error": "In our tests of r²SCAN on nine mostly stiff crystals without moments, the gap's dE/d ln V was on average 1.0 eV from the measured one and its dE/dP 7 meV per GPa, though a soft crystal's error per GPa can be many times that, and those tests say nothing of a magnet's slopes."}, "notes": ["The remaining notes are on the crystal's structure and ground state.", "In our tests on five chlorides and bromides, the gap in r²SCAN with a U was up to 1.5 eV too narrow. We have tested no fluoride, whose gap may be several eV too narrow.", "r²SCAN+U can choose the wrong magnetic order, or give one to a crystal that really has none."], "values": {"gap_slope_with_pressure_meV_per_GPa": -28.1, "gap_slope_with_log_volume_eV": 2.47, "least_direct_gap_slope_with_log_volume_eV": 1.41, "log_moment_slope_with_log_volume": 0.09, "hydrostatic_bulk_modulus_GPa": 87.9}, "structure": {"cell": {"a": 4.663, "b": 5.412, "c": 10.187, "alpha": 83.27, "beta": 89.55, "gamma": 90.01}, "sites": [["V", "1a", 0, 0, 0], ["V", "1f", 0.5, 0, 0.5], ["V", "2i", 0.0152, 0.762, 0.743], ["V", "2i", 0.4748, 0.7724, 0.247], ["O", "2i", 0.1988, 0.96, 0.1773], ["O", "2i", 0.3162, 0.979, 0.6761], ["F", "2i", 0.1616, 0.7223, 0.9237], ["F", "2i", 0.1836, 0.2006, 0.4239], ["F", "2i", 0.2274, 0.4676, 0.6974], ["F", "2i", 0.2902, 0.4695, 0.194], ["F", "2i", 0.312, 0.1951, 0.9217], ["F", "2i", 0.323, 0.7146, 0.421]], "relaxed_in": "r²SCAN+U (U = 1 eV on V)", "starting_structure": "a calculated one from the Materials Project"}, "ground_state": {"method": "r²SCAN+U", "program": "dft", "energy_above_hull_meV_per_atom": 25, "band_gap_eV": 0.86, "magnetic_order": "ferromagnetic"}, "notes_on_the_results": {"notes": ["With 2% less and more volume (steps of 0.02 in ln V), and the shape and atoms relaxed, in the same magnetic order, the pressure changes by +1.83 and −1.69 GPa, which is a bulk modulus of 87.9 GPa. Each 1% of volume changes a by 0.31%, b by 0.35% and c by 0.32%, and the angles too.", "The r²SCAN+U gap changes by −49 meV when squeezed and by +50 meV when stretched, so dE/d ln V is 2.47 eV and dE/dP is −28.1 meV per GPa.", "The least direct gap changes by −26 meV when squeezed and by +30 meV when stretched, so its dE/d ln V is 1.41 eV and its dE/dP is −16.0 meV per GPa.", "The integral of the spin density's size, which is 0.50 μB per atom, changes by −0.17% when squeezed and by +0.17% when stretched, so d ln m/d ln V is 0.09. The net moment doesn't change."]}, "run_times": {"this_property": ["r²SCAN+U relaxation in a fixed cell, 9 runs (22 atoms, 144 k-points, spin-polarised): from 36 s (1 step) to 3.1 min (7 steps) on 16 vCPUs (AMD EPYC), summing to 18 min.", "r²SCAN+U single point with band energies, 3 runs (22 atoms, 144 k-points, spin-polarised): from 22 s (bands at 61 k-points) to 42 s (bands at 96 k-points) on 16 vCPUs (AMD EPYC), summing to 92 s.", "Together these used 5.2 vCPU-hours."]}}